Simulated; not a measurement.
{"defect": "a vacancy of O", "passivant": "2 F", "place": "0.5 Å into the amorphous SiO₂ from interface 2, amorphous InGaZnO₄ over amorphous SiO₂", "stack": "amorphous SiO₂ on amorphous InGaZnO₄ (model 2)", "series": ["the passivants of one O vacancy (at O176, a vacancy of O) in a stack of amorphous SiO₂ on amorphous InGaZnO₄ (model 2), by the passivant", "2 F at the O vacancy of amorphous SiO₂ in a stack of amorphous SiO₂ on amorphous InGaZnO₄ (model 2), by its depth at interface 2, amorphous InGaZnO₄ over amorphous SiO₂"], "model": "The clean cell has 245 atoms and is 11.0 × 11.0 Å in the plane. It repeats 14 Å of amorphous InGaZnO₄ and 13 Å of amorphous SiO₂, with no vacuum. The periodic stack has 14 Å of amorphous InGaZnO₄ and 13 Å of amorphous SiO₂, with two abrupt interfaces and no hydrogen. Both glasses were melted and quenched together, with walls to keep their cations from mixing, on the learned potential NEP89, and then annealed on the learned potential PET-MAD, while a restraint kept the layers from polarising along the normal. This one was chosen from 8 that r²SCAN relaxed, by their energies, gaps, built-in fields and odd coordinations. r²SCAN aged it by keeping whichever of 280 local disturbances lowered it, and relaxed its atoms and its period at a fixed area. It is one model of many possible local structures.", "method": "Plane-wave PAW DFT in our DFT code, with waves that fade out about a cutoff of 510 eV and end at 561, the one k-point (¼, ¼, ¼) and 0.01 eV of Gaussian smearing. The meta-GGA r²SCAN and the screened hybrid HSE06 each relaxed all the atoms, at a fixed lattice. The learned potential PET-MAD, which knows no charge, relaxed 58 starts of the bare defect and 58 with the passivant, and proposed their forms. Rough neutral single points, and then the relaxed states' orbitals, suggested which charges could be stable with the Fermi level between about -0.8 and 4.2 eV on HSE06's scale below. No charge past ±4 was tried, nor past ±2 in a cell that differs from the clean one only by an O atom or an added H. r²SCAN relaxed the likeliest forms, and any that were built by rule, with the charge +2, +1 or 0 when bare and 0 with the passivant. In each charge that the bare defect or the passivated one held, it also relaxed any new form among the lowest two that another learned potential found from those forms and 32 or more distortions. For the bare and the passivated defect that search had two rounds, whose starts and forms are counted together, repeats included. The second had more and other distortions, and handed up to twice as many forms to r²SCAN. HSE06 relaxed the lowest of them, and further starts. Each charge's lowest state was then solved again with a free spin and a search for lower electronic states. A charge counts only if it stays at the defect, and its periodic images are removed by this study's own solution of Komsa and Pasquarello's model for layered dielectrics. The single points are only of the charges that HSE06 holds. So small a cell can't show a shallow level. A layer's band edges are calculated apart, in the same functional on a k-mesh, and lined up by the potential at its inner atoms. They are the bulk material's, and lack a thin layer's confinement, though a monolayer's are those of the lone sheet. A crystal's have r²SCAN's shift from spin–orbit coupling, which nothing else has, and a glass's lie in the tails of its bands. No energy has vibrations or temperature.", "known_errors": "Against 10 measured activation energies of H₂'s reaction with dangling bonds and of the H's loss, with zero-point terms, HSE06 was 0.35 eV off on average (16% of their size). That missed our marks, but beat predicting no change between like cases. The others' mean misses were: HISS 0.36 eV (17%), r²SCAN 0.39 eV (18%). At the Si and Ge of a channel, its barriers counted from H₂ in the gas were on average 0.33 eV too low (21%), and its energies to free an H atom 0.48 eV too high (18%). Some of the measured barriers count from H₂ dissolved in the oxide, which could move that first error by 0.1 eV (6%) either way. Those are all in Si, SiGe, SiC or SiO₂, and no other material's, passivant's or step's energy was checked. r²SCAN's anharmonic X–H stretches were on average 2.6% from 12 measured ones, some of them on free surfaces. That failed our check, as it did no better between like cases than predicting no change. Against 10 measured levels of dangling bonds at Si and SiC under SiO₂, HSE06 was 0.58 eV off on average (28% of the gap). That failed our check, as it did no better between like cases than predicting no change. On Si its +1/0 levels were on average 0.31 eV too low (28%), and its 0/−1 levels 0.13 eV too high (12%). On SiC those of a C adatom over a second-layer C, which may not be the measured centre, were 2.01 eV too high (62%). Against 46 measured levels of main-group defects in bulk crystals, placed in the middle of such stacks' channels, HSE06 gave a value for 43, and was 0.13 eV off on average (7% of the gap). That missed our marks, but beat predicting no change between like cases. Against 24 measured levels of transition metals placed likewise, HSE06 was 0.18 eV off on average (13% of the gap). That passed our check. Against 9 measured levels in insulators, which are less surely assigned, HSE06 gave a value for 7, and was 0.54 eV off on average (8% of the insulator's calculated gap), mostly too low. That missed our marks, but beat predicting no change between like cases. Against 36 measured valence offsets at insulators, HSE06 was 0.73 eV off on average (36% of their size), mostly too low. That missed our marks, but beat predicting no change between like cases. HSE06's isotropic hyperfine couplings were a median of 22% from 9 measured ones. That missed our marks, but beat predicting no change between like cases. This stack's HSE06 barrier for holes from amorphous InGaZnO₄ into amorphous SiO₂, as a mean over its interfaces, is 0.48 eV (30%) under one laboratory's measurement. A 4×4 k-mesh moved r²SCAN's formation energies of seven defects by up to 0.03 eV (about 1%) in a stack on Si that is 12 Å wide, and a Si vacancy's by 0.18 eV (about 5%) in one of 11 Å. The search for forms had one round unless the method says two, and it can miss a lower one, above all in a glass. After one round, a harder search put some charge over 0.1 eV lower in r²SCAN in 18 of 70 random defects, by 0.55 eV on average (19% of those formation energies) and up to 1.3. After two, a third round did so in 8 of 50 others, by 0.47 eV on average (23% of those formation energies) and up to 1.0. A state with fewer than two unpaired electrons had our DFT code's light search for lower electronic states, and its standard one lowered none of 180 such states. In 139 defects, VASP's r²SCAN levels on the same structures differed by 0.02 eV on average (0.8% of the first layer's HSE06 gap). In 73 cases drawn at random, a wider search from another seed found a passivated form over 0.1 eV lower in r²SCAN for 21, by up to 3.44 eV (74% of its binding energy). In 69 cases, VASP's r²SCAN binding energy on the same structures differed by 0.03 eV on average (0.5%).", "notes": ["The lone interstitial: In HSE06's charge 0 it brings the new bond Si155–F246. In HSE06's charge −1 it brings the new bond Si150–F246.", "Bare: In HSE06 these atoms have left their sites in the clean stack, by up to 1.9 Å: in charge +2 and 0, Si142. The energies and levels of such a charge include that rearrangement.", "Bare: In charge 0 the atoms ended in different forms in HSE06 and r²SCAN, so part of their difference is one of structure.", "Bare: The defect may have further levels in its own layer's wider gap, since a charge whose orbital lies in the bands of amorphous InGaZnO₄ can't be kept on it here.", "Bare: At a level outside the gap of amorphous InGaZnO₄, one of the two charges would in time give its carrier to those bands. It stays at the defect here, since this thin cell's gap is wider or its own atoms hold it.", "With the passivant: No other charge was run, as no form had an orbital at the defect that could take one in that range. This cell can't show a shallow level.", "With the passivant: The defect may have further levels in its own layer's wider gap, since a charge whose orbital lies in the bands of amorphous InGaZnO₄ can't be kept on it here.", "Bare: In a separate study of the same states, a cell of twice the area moved HSE06's level +2/+1 by +0.36 eV (14% of the gap). So the levels aren't converged to better than that."], "conventions": "Edges, levels and orbitals count from each functional's own valence edge of amorphous InGaZnO₄, where that layer comes nearest to the bare defect, though a lone interstitial inside that layer counts from the edge at its own place. A built-in field makes that edge vary with depth, which moves any energy that changes the charge. A binding energy is what it takes to remove the passivant, and a reaction energy is negative where passivation gives energy off. An energy at an edge or at mid-gap has the Fermi level there in amorphous InGaZnO₄, and each defect in its lowest held charge. Atoms keep their numbers in the clean stack, added ones follow those, and z runs across the layers. Each near atom is at its periodic image nearest the defect, so a bond may cross the cell's edge. An IAO charge is an atom's charge in our DFT code's intrinsic atomic orbitals.", "band_edges_eV": {"HSE06": {"amorphous InGaZnO₄": {"valence": 0.0, "conduction": 2.62}, "amorphous SiO₂": {"valence": -0.76, "conduction": 6.71}}, "HISS": {"amorphous InGaZnO₄": {"valence": 0.0, "conduction": 3.55}, "amorphous SiO₂": {"valence": -0.9, "conduction": 7.64}}, "TASK": {"amorphous InGaZnO₄": {"valence": 0.0, "conduction": 2.47}, "amorphous SiO₂": {"valence": -0.96, "conduction": 7.53}}, "r²SCAN": {"amorphous InGaZnO₄": {"valence": 0.0, "conduction": 1.51}, "amorphous SiO₂": {"valence": -0.73, "conduction": 5.63}}}, "binding_energy_eV": {"against 2 free F atoms": {"with both in charge 0": {"HSE06": 10.04, "HISS": 10.65, "r²SCAN": 10.67}, "at the valence edge": {"HSE06": 4.84, "HISS": 4.12, "r²SCAN": 7.14}, "at mid-gap": {"HSE06": 7.46, "HISS": 7.68, "r²SCAN": 8.65}, "at the conduction edge": {"HSE06": 10.04, "HISS": 10.65, "r²SCAN": 10.16}}, "against 2 separate atoms of interstitial F, as found at one place 5.4 Å into the amorphous SiO₂": {"at mid-gap, where HSE06 gives that the charge 0": {"HSE06": 4.79, "r²SCAN": 5.35}, "at the conduction edge, where HSE06 gives that the charge −1": {"HSE06": 6.15, "r²SCAN": 6.23}}}, "reaction_energy_at_mid-gap_eV": {"exchanging atoms with F₂ molecules": {"HSE06": -5.91, "HISS": -6.38, "r²SCAN": -6.94}}, "effect on the gap of amorphous InGaZnO₄": {"bare, it has a deep level in the gap; with the passivant, it is neutral across the gap": ["HSE06", "HISS"], "bare, it has the charge +2 across the gap, as a fixed charge or an ionised donor; with the passivant, it is neutral across the gap": ["r²SCAN"]}, "lowest_held_charges_as_the_Fermi_level_rises_through_that_gap": {"bare": {"HSE06": ["+2", "0"], "HISS": ["+2", "0"], "TASK": ["+2", "0"], "r²SCAN": ["+2"]}, "passivated": {"HSE06": ["0"], "HISS": ["0"], "r²SCAN": ["0"]}}, "charge_transition_levels_eV": {"bare": {"+2/0": {"HSE06": 2.6, "HISS": 3.26, "TASK": 1.59, "r²SCAN": 1.76}, "+1/0, which are never the lowest together in HSE06": {"HSE06": 2.09, "HISS": 2.92, "TASK": 0.63, "r²SCAN": 1.29}}, "passivated": "No deep level was found."}, "agreement_of_the_functionals": {"spread_of_the_binding_energy_at_mid-gap": "1.19 eV, or 16% of HSE06's binding energy", "all_give_the_reaction_with_the_elements_one_sign": true, "all_give_one_effect_on_the_gap": false}, "bare_at_mid-gap_in_HSE06": [{"charge": "+2", "net_spin_moment_mu_B": 0, "atoms": [{"atom": "Si142", "bonds_angstrom": {"O83": 1.58, "O64": 1.595, "O61": 1.627, "O67": 1.891}, "bond_angles_degrees": [97.1, 105.4, 106.7, 111.2, 115.8, 120.8], "iao_charge": 1.8, "iao_charge_in_the_clean_stack": 1.76}, {"atom": "Zn43", "bonds_angstrom": {"O124": 1.909, "O139": 1.922, "O236": 1.953, "O68": 2.222}, "bond_angles_degrees": [87.8, 90.8, 99.0, 109.2, 120.0, 130.2], "iao_charge": 1.51, "iao_charge_in_the_clean_stack": 1.5}, {"atom": "Zn42", "bonds_angstrom": {"O209": 1.855, "O137": 1.917, "O236": 1.966}, "bond_angles_degrees": [98.2, 110.8, 136.5], "iao_charge": 1.5, "iao_charge_in_the_clean_stack": 1.51}, {"atom": "Zn41", "bonds_angstrom": {"O189": 1.802, "O219": 1.822, "O139": 2.066}, "bond_angles_degrees": [91.6, 112.9, 147.2], "iao_charge": 1.47, "iao_charge_in_the_clean_stack": 1.5}, {"atom": "O61", "bonds_angstrom": {"Si142": 1.627, "Si148": 1.674}, "bond_angles_degrees": [152.9], "iao_charge": -0.91, "iao_charge_in_the_clean_stack": -0.96}, {"atom": "Zn45", "bonds_angstrom": {"O228": 1.919, "O72": 1.958, "O63": 2.005, "O187": 2.055}, "bond_angles_degrees": [84.1, 86.5, 100.5, 112.2, 125.0, 153.7], "iao_charge": 1.5, "iao_charge_in_the_clean_stack": 1.5}, {"atom": "O189", "bonds_angstrom": {"Zn41": 1.802, "Ga9": 1.843, "Zn54": 1.994}, "bond_angles_degrees": [116.7, 118.7, 122.4], "iao_charge": -1.14, "iao_charge_in_the_clean_stack": -1.18}], "distances_across_the_defect_angstrom": {"Zn43–Zn42": 3.52, "Si142–Zn42": 5.23, "Si142–Zn43": 5.24}, "new_bonds_angstrom": {"Zn43–O68": 2.22, "O67–Si142": 1.89}, "broken_bonds_angstrom": {"Zn41–O61": 3.34, "Zn45–O189": 3.04}, "largest_move_of_a_host_atom_angstrom": {"within 5 Å": 1.56, "beyond": 0.44}, "included_correction_for_periodic_images_eV": 0.27}], "passivated_in_HSE06": [{"charge": "0", "net_spin_moment_mu_B": 0, "atoms": [{"atom": "F246", "bonds_angstrom": {"Zn42": 1.903, "Zn43": 2.02}, "bond_angles_degrees": [100.1], "iao_charge": -0.79}, {"atom": "F247", "bonds_angstrom": {"Si142": 1.618}, "iao_charge": -0.55}, {"atom": "Si142", "bonds_angstrom": {"O83": 1.578, "O64": 1.602, "F247": 1.618, "O61": 1.674}, "bond_angles_degrees": [94.3, 106.3, 112.6, 112.7, 113.2, 115.7], "iao_charge": 1.83, "iao_charge_in_the_clean_stack": 1.76}, {"atom": "Zn43", "bonds_angstrom": {"O124": 1.961, "O236": 1.977, "O139": 2.0, "F246": 2.02}, "bond_angles_degrees": [82.5, 91.2, 95.9, 109.4, 140.3, 147.0], "iao_charge": 1.52, "iao_charge_in_the_clean_stack": 1.5}, {"atom": "Zn42", "bonds_angstrom": {"F246": 1.903, "O209": 1.915, "O137": 2.001, "O236": 2.115}, "bond_angles_degrees": [81.8, 93.6, 107.4, 108.2, 121.5, 128.3], "iao_charge": 1.52, "iao_charge_in_the_clean_stack": 1.51}, {"atom": "In22", "bonds_angstrom": {"O206": 2.033, "O227": 2.089, "O209": 2.154, "O81": 2.248, "O92": 2.271}, "iao_charge": 1.27, "iao_charge_in_the_clean_stack": 1.26}, {"atom": "O83", "bonds_angstrom": {"Si142": 1.578, "Ga9": 1.869}, "bond_angles_degrees": [113.7], "iao_charge": -0.86, "iao_charge_in_the_clean_stack": -0.85}], "distances_across_the_defect_angstrom": {"Zn43–Zn42": 3.01, "Si142–Zn43": 4.14, "Si142–Zn42": 4.9}, "new_bonds_angstrom": {"Zn42–F246": 1.9, "Zn43–F246": 2.02, "Si142–F247": 1.62}, "broken_bonds_angstrom": {"In22–O83": 2.73}, "largest_move_of_a_host_atom_angstrom": {"within 5 Å": 1.18, "beyond": 0.22}, "included_correction_for_periodic_images_eV": 0.0, "near_atoms_angstrom": {"Si142": [1.47, -0.42, -0.49], "O83": [0.7, -1.52, 0.34], "O61": [1.53, 1.05, 0.31], "F246": [-1.94, 0.51, 0.07], "O64": [1.04, -0.27, -2.02], "O123": [-0.35, 1.75, -1.55], "Zn43": [-1.38, 1.9, 1.42], "F247": [3.05, -0.72, -0.29], "Ga9": [1.57, -2.03, 1.91], "Zn42": [-3.15, -0.51, 1.12], "Si148": [2.68, 2.16, -0.23], "O209": [-2.2, -2.04, 1.76], "O236": [-2.41, 0.75, 2.65], "O139": [-0.02, 2.48, 2.77], "O124": [-1.65, 3.34, 0.12], "In22": [-0.99, -3.6, 0.88], "O206": [-1.58, -3.51, -1.07], "O199": [3.12, 1.84, -1.75], "O81": [0.53, -3.42, 2.52], "O223": [3.95, 1.83, 0.73], "O103": [2.62, -3.49, 0.76], "O121": [3.25, -1.63, 2.58], "O67": [3.16, -2.74, -1.76], "O211": [3.91, -0.43, -2.79], "O137": [-5.13, -0.24, 1.0], "Zn47": [4.74, -1.67, 1.48], "O92": [0.39, -5.37, 0.56], "O227": [-2.18, -4.74, 2.16]}}], "higher_forms_with_the_passivant": {"charge 0": {"HSE06": [{"eV_higher": 0.08, "net_spin_moment_mu_B": 0, "new_bonds_angstrom": {"Ga9–F247": 2.2, "Zn43–O68": 2.2, "Zn47–F247": 1.93, "Si142–F246": 1.62}}], "r²SCAN": [{"eV_higher": 0.09, "net_spin_moment_mu_B": 0, "new_bonds_angstrom": {"Zn43–O68": 2.22, "Zn47–F247": 1.92, "Si142–F246": 1.62}}, {"eV_higher": 0.23, "net_spin_moment_mu_B": 0, "new_bonds_angstrom": {"Zn42–F247": 1.89, "Si142–F246": 1.61}}, {"eV_higher": 0.3, "net_spin_moment_mu_B": 0, "new_bonds_angstrom": {"Zn43–F246": 2.17, "Si142–F246": 1.76, "Si142–F247": 1.73}}, {"eV_higher": 1.27, "net_spin_moment_mu_B": 0, "new_bonds_angstrom": {"Zn42–F246": 1.9, "Zn43–F246": 2.01, "O67–Si142": 1.78, "Si142–F247": 1.6}, "broken_bonds_angstrom": {"O61–Si142": 2.97}}]}}, "run_times": ["r²SCAN relaxation in our DFT code, 48 runs (244 to 246 atoms): 64 to 583 s each on 16 vCPUs (AMD EPYC, AMD EPYC 9755, AMD EPYC 9R45, Intel Xeon, Intel Xeon 6975P-C, Intel Xeon Platinum 8488C).", "search of the defect's forms with the learned potential PET-MAD, 6 runs (244 to 246 atoms): 239 to 907 s each on 16 vCPUs (AMD EPYC, Intel Xeon).", "r²SCAN single point with a search for lower states in our DFT code, 7 runs (244 to 246 atoms): 119 to 278 s each on 16 vCPUs (AMD EPYC, Intel Xeon).", "r²SCAN rough single points on the proposed forms in our DFT code, 15 runs (244 to 246 atoms): 64 to 184 s each on 16 vCPUs (AMD EPYC, AMD EPYC 9755, AMD EPYC 9R45).", "relaxations with a learned potential, and not DFT, 12 runs (244 to 246 atoms): 4 to 20 s each on one shared H100.", "HSE06 relaxation in our DFT code, 6 runs (244 to 246 atoms): 376 to 743 s each on 16 vCPUs (AMD EPYC, AMD EPYC 9R45, Intel Xeon).", "HSE06 single point with a search for lower states in our DFT code, 6 runs (244 to 246 atoms): 36 to 54 s each on one H200.", "HSE06 relaxation in our DFT code, 4 runs (244 to 246 atoms): 28 to 36 s each on one H200.", "HISS single point with a search for lower states in our DFT code, 4 runs (244 to 245 atoms): 58 to 79 s each on one H200.", "TASK single point with a search for lower states in our DFT code, 4 runs (244 to 245 atoms): 170 to 302 s each on 16 vCPUs (AMD EPYC).", "HSE06 single point with a search for lower states in our DFT code (246 atoms): 2,158 s on 32 vCPUs (Intel Xeon).", "HISS single point with a search for lower states in our DFT code (246 atoms): 54 s on one H100.", "r²SCAN relaxation in our DFT code (245 atoms): 15 s on one H100."]}